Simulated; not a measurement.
{"formula": "Fe5(PO4)4", "space_group": "P-1", "property": "band gap", "method": {"name": "HSE06, without phonons or spin–orbit coupling", "program": "dft", "known_error": "In our tests on 44 magnetic insulators of 3d metals, HSE06 missed the measured gap, mostly an edge of absorption, by 0.7 eV on average, and was usually too wide."}, "notes": ["Whether the gap is direct is judged in the zone of the magnetic cell, which is twice as large as the crystal's primitive cell and folds its bands.", "The remaining notes are on the crystal's structure and ground state.", "r²SCAN+U can choose the wrong magnetic order, or give one to a crystal that really has none."], "values": {"band_gap_eV": 1.64, "gap_type": "direct", "least_direct_gap_eV": 1.64, "sizes_of_the_largest_moments_within_atomic_spheres_μB": {"Fe": 4.05, "O": 0.12}}, "structure": {"cell": {"a": 5.126, "b": 7.943, "c": 8.26, "alpha": 111.87, "beta": 91.4, "gamma": 101.01}, "sites": [["Fe", "1a", 0, 0, 0], ["Fe", "2i", 0.1069, 0.2432, 0.7712], ["Fe", "2i", 0.3506, 0.5827, 0.3339], ["P", "2i", 0.1444, 0.2029, 0.4316], ["P", "2i", 0.3615, 0.6949, 0.9791], ["O", "2i", 0.0634, 0.0194, 0.2705], ["O", "2i", 0.0877, 0.751, 0.4564], ["O", "2i", 0.2147, 0.6626, 0.1329], ["O", "2i", 0.2349, 0.8208, 0.9198], ["O", "2i", 0.2759, 0.3556, 0.3752], ["O", "2i", 0.3328, 0.502, 0.8288], ["O", "2i", 0.3363, 0.2243, 0.9588], ["O", "2i", 0.34, 0.1806, 0.5675]], "relaxed_in": "r²SCAN+U (U = 2.5 eV on Fe)", "starting_structure": "a calculated one from the Materials Project"}, "ground_state": {"method": "r²SCAN+U", "program": "dft", "energy_above_hull_meV_per_atom": 20, "band_gap_eV": 1.12, "magnetic_order": "antiferromagnetic"}, "run_times": {"this_property": ["HSE06 single point with band energies (50 atoms, 18 k-points, bands at 7 k-points, spin-polarised): 4.2 min on 32 vCPUs (AMD EPYC)."]}}